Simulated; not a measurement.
{"formula": "URuB4", "space_group": "Cmmm", "property": "relaxed structure and formation energy", "method": {"name": "r²SCAN", "program": "dft", "known_error": "On compounds of Pa to Cm in our tests, with or without rVV10, it missed over 50 measured formation enthalpies by 0.07 to 0.08 eV per atom and 147 volumes by 2.2% on average."}, "notes": ["A learned potential took the relaxation's first steps, and DFT finished it. No distortion of lower symmetry was looked for, except any that an order of spins or orbitals brings, so the crystal may be unstable against one.", "The values with spin–orbit coupling rest on a further run, with no atom moved and the spins started along c. All the others leave it out. With Pa to Cm we haven't tested the coupling's effect on the formation energy, which can differ much between functionals.", "The hull is built from a list of measured and predicted phases of these elements, in the same method. Most of those were relaxed by a learned potential and then loosely by DFT, which in a few left the potential's cell as it was.", "In our tests the cohesive energies of 22 transition metals missed by 0.4 eV per atom on average, and a compound carries its elements' errors in proportion.", "In our tests the cohesive energies of Th to Cm missed by up to 1 eV per atom.", "The states at the Fermi level are averaged over about 0.1 eV.", "A label such as B1 counts that element's sites, in the structure's order.", "A partly filled 5f shell has several states in r²SCAN, and a calculation can end in one that is up to 0.1 eV per atom above the lowest, with another gap and another ranking of the magnetic orders. In our tests, r²SCAN's volumes for metals with moments on uranium ran from 4% too small to 7% too large.", "The moments on uranium are the spins alone, without the orbital moment, which opposes the spin and is usually as large or larger. The real moments on uranium, and their order, may be quite different, and in many such metals they vanish.", "Uranium has no stable isotope, so this crystal is radioactive.", "DFT can miss strong correlation in the 5f bands of uranium, so the real states at the Fermi level may be quite different.", "r²SCAN can give a metal moments that are too large, or that the real one lacks, and can choose the wrong order."], "values": {"formation_energy_eV_per_atom": -0.578, "energy_above_hull_meV_per_atom": 0, "cohesive_energy_eV_per_atom": 6.67, "band_gap_eV": 0.0, "states_at_fermi_level_per_eV_per_atom": 0.51, "unenhanced_sommerfeld_coefficient_mJ_per_K2_per_mol_of_atoms": 1.2, "density_g_per_cm3": 10.37, "volume_Å3_per_atom": 10.21, "magnetic_order": "antiferromagnetic", "kind_of_order_is_decided_in_this_method": true, "net_moment_μB_per_formula_unit": 0.0, "formation_energy_with_spin_orbit_eV_per_atom": -0.597, "band_gap_with_spin_orbit_eV": 0.0, "states_at_fermi_level_with_spin_orbit_per_eV_per_atom": 0.55, "dimensions_of_bonding": 3, "is_polar": false, "nearest_neighbours_Å": {"B–B": 1.73, "Ru–B": 2.25, "U–B": 2.64}, "neighbours": {"U": "14 B at 2.64 to 2.76 Å, 4 Ru (2 at 2.97 and 2 at 3.14 Å) and 5 U (2 at 3.54, 1 at 3.78 and 2 at 3.79 Å)", "Ru": "10 B (2 at 2.25, 4 at 2.33 and 4 at 2.40 Å), 1 Ru at 2.75 Å and 4 U (2 at 2.97 and 2 at 3.14 Å)", "B1": "3 B (1 at 1.79 and 2 at 1.87 Å), 2 Ru at 2.25 Å and 4 U at 2.74 Å", "B2": "3 B (1 at 1.73 and 2 at 1.75 Å), 4 Ru at 2.40 Å and 2 U at 2.64 Å", "B3": "3 B (1 at 1.75, 1 at 1.77 and 1 at 1.87 Å), 2 Ru at 2.33 Å and 4 U (2 at 2.72 and 2 at 2.76 Å)"}, "lowest_mixture_of_other_formulas": [{"formula": "UB4", "space_group": "P4/mbm", "share_of_atoms": 0.625, "formation_energy_eV_per_atom": -0.564, "structure_is_from": "the Materials Project"}, {"formula": "URu4B4", "space_group": "I4_1/acd", "share_of_atoms": 0.375, "formation_energy_eV_per_atom": -0.495, "structure_is_from": "the Materials Project"}], "energy_above_that_mixture_meV_per_atom": -41}, "structure": {"cell": {"a": 7.338, "b": 9.428, "c": 3.54}, "sites": [["U", "4i", 0, 0.2004, 0], ["Ru", "4g", 0.3125, 0, 0], ["B", "4h", 0.1223, 0, 0.5], ["B", "4j", 0, 0.4081, 0.5], ["B", "8q", 0.2234, 0.3416, 0.5]], "relaxed_in": "r²SCAN", "before_relaxation": {"source": "a calculated one from the Materials Project", "space_group": "Cmmm", "cell": {"a": 7.344, "b": 9.435, "c": 3.536}, "sites": [["U", "4i", 0, 0.2002, 0], ["Ru", "4g", 0.3121, 0, 0], ["B", "4h", 0.1219, 0, 0.5], ["B", "4j", 0, 0.408, 0.5], ["B", "8q", 0.2234, 0.3416, 0.5]]}}, "notes_on_the_results": {"notes": ["The formation energy is relative to α-U, hcp Ru and α-rhombohedral B.", "Another structure of this formula, one built by analogy with a form of PuRuB₄, in space group Pbam, lies 2 meV per atom above the crystal, which counts as a tie, and has nearly the same volume.", "The relaxed crystal is itself among the listed phases, one from the Materials Project, and the Materials Project or the COD lists a sample in its space group."]}, "run_times": {"relaxation_and_ground_state": ["r²SCAN single point, 2 runs (12 atoms): 16 s (384 k-points, light settings) and 19 s (80 k-points, spin-polarised) on 4 vCPUs (AMD EPYC).", "r²SCAN single point, 21 runs (spin-polarised): from 18 s (12 atoms, 384 k-points, light settings) to 2.8 min (24 atoms, 432 k-points) on 16 vCPUs (AMD EPYC), summing to 15 min.", "r²SCAN relaxation, 3 runs (spin-polarised): from 84 s (12 atoms, 300 k-points, 9 steps) to 2.1 min (24 atoms, 168 k-points, 7 steps) on 16 vCPUs (AMD EPYC), summing to 5.3 min.", "r²SCAN single point with band energies (24 atoms, 432 k-points, bands at 270 k-points, spin-polarised): 2.8 min on 16 vCPUs (AMD EPYC).", "r²SCAN single point with density of states (24 atoms, 80 k-points, 640-point k-mesh for the density of states, spin-polarised): 34 s on 16 vCPUs (AMD EPYC).", "r²SCAN+SOC single point with density of states (24 atoms, 80 k-points, 640-point k-mesh for the density of states): 7.0 min on 16 vCPUs (AMD EPYC).", "Together these used 8.1 vCPU-hours."]}}